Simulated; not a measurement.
{"film": "amorphous SiO₂ with one OH group to six Si", "guest": "Rh", "charge": "0", "method": "Plane-wave PAW DFT in our DFT code, at Γ, in fixed periodic cells with one added atom of the guest. Many starts were proposed by a learned potential, and r²SCAN found every structure here, with a cutoff of 330 eV, coarse grids and a held total spin. Energies are single points at those structures, with a free spin and the program's search for lower electronic states, in r²SCAN, r²SCAN+rVV10 and PBEsol at 570 eV, and in HSE06 and DD-PBE0 at 510 eV. (The cutoffs are smooth, and the program's warnings quote their upper ends, 10% higher.) Another method may prefer another site, spin or path than r²SCAN's. DD-PBE0 is PBE0 with 1/ε∞ of exact exchange, here 0.47. A full shell with a wide gap was tested for a magnetic state only in r²SCAN. There is no spin–orbit coupling, and no thermal or zero-point term. A cell's highest filled and lowest empty Kohn–Sham levels are given where they lie at the guest, shifted for its images, which can put them outside the gap.", "cells": "The film is modelled by 5 periodic cells, with no surface, which were chosen from 12 for a low energy and a wide gap. Each was built from chosen groups, with no dangling bond, by Wooten, Winer and Weaire's bond switching on our own rough springs, at a chosen 2.15 g/cm³, so its chemistry is assumed, and a deposited film has more defects. The learned potential PET-MAD-S 1.6 then relaxed each, with or without a brief anneal, and kept whichever of 60 or more local disturbances lowered it, and r²SCAN+rVV10 relaxed it to zero stress. This record uses 3 of them.", "check_against_measurements": "This film and charge haven't been checked. In the method's main check, which it missed, singly charged ions' barriers in SiO₂ and As₂Se₃ were about a quarter too low. Six looser comparisons were from 56% too low to 31% too high, and four disputed or doubtful measurements were missed by factors of 2 to 9.", "known_errors": "Cells' barriers scatter by a median 21% of their mean. A missed chain leaves a barrier too high, and a missed site too low. Searched twice as hard from another seed, 11 barriers under 2.8 eV moved by a mean of 7% (37% at worst). Higher ones are usually too high: 11 moved by a mean of 12% (39% at worst), mostly downwards. The RPA, at r²SCAN's structures, differed from 113 full shells' barriers by a mean of 4%, and VASP's r²SCAN from 14 barriers by 1%. In cells four times as large, 9 barriers at charge +1 moved by a mean of 1.4%, and 3 other saddles weren't found again. Real films have rarer and deeper traps, and other defects, than a few small cells do.", "film_alone": {"atoms_in_a_cell": {"Si": 36, "O": 75, "H": 6}, "density_g_per_cm3": 2.2, "r²SCAN_permittivity_at_Γ_as_a_median_of_three_cells": {"static": 3.94, "optical": 2.13}, "gap_at_Γ_eV": {"r²SCAN": 6.36, "r²SCAN+rVV10": 6.23, "PBEsol": 5.64, "HSE06": 7.5, "DD-PBE0": 10.59}}, "definitions": "A cell's barrier is the highest top on the lowest chain of hops found that takes the guest from its lowest site to a site at least 10 Å away, and counts from the lowest site. The search, in r²SCAN, pulled the guest from the low sites in many directions, ran elastic bands between some of them, converged the saddles that mattered, and relaxed to both sides of each. The other methods were run only at the first site and r²SCAN's one or two highest tops, so they can miss their own highest. It's that atom's own barrier, with no field and no other defect. The charge is the whole cell's, and the barrier has no correction for its images. The film's strain energy is that of its atoms as they stand, with the guest taken away, over the untouched film. Its lasting change compares the last site with the first, each emptied and relaxed. Two of the film's atoms count as bonded up to 0.33 Å over their covalent radii's sum, unless both are Si, Ge, B or P and they share two or more N, O or C neighbours. A bond is listed as broken or made only if their distance also changes by over 0.5 Å, and a metal's contacts with metals, Si or Ge aren't listed.", "this_charge's_mean_energy_over_the_stablest_at_mid-gap_eV": {"r²SCAN": 0.03, "HSE06": 0.61}, "mean_barrier_eV": {"r²SCAN": 1.62, "r²SCAN+rVV10": 1.64, "PBEsol": 1.6, "HSE06": 1.59, "DD-PBE0": 1.73}, "methods_spread_percent_of_r²SCAN's": 9, "methods_agree_on_the_cells'_order": false, "rates": {"about": "log₁₀ of the rate a second of such a move, from each method's mean barrier, with an assumed prefactor of 10¹³ a second, no field, and the film and the charge unchanged. An error of 0.2 eV is 1.5 powers of ten at 400 °C.", "100 °C": {"r²SCAN": -8.9, "r²SCAN+rVV10": -9.1, "PBEsol": -8.6, "HSE06": -8.5, "DD-PBE0": -10.4, "r²SCAN's_slowest_and_fastest_cells": [-12.1, -6.4]}, "400 °C": {"r²SCAN": 0.9, "r²SCAN+rVV10": 0.7, "PBEsol": 1.0, "HSE06": 1.1, "DD-PBE0": 0.0, "r²SCAN's_slowest_and_fastest_cells": [-0.9, 2.2]}}, "by_cell": {"cell 1": {"search": "5 paths that a learned potential proposed, 244 pulls (4 of them drawing together atoms of the film that had lost a bond) and 7 bands met 178 sites and 29 converged saddles, in 8,579 force calls, of which the last 4,166 gained little or nothing.", "barrier_eV": {"r²SCAN": 1.86, "r²SCAN+rVV10": 1.91, "PBEsol": 1.85, "HSE06": 1.7, "DD-PBE0": 1.82}, "r²SCAN": {"lowest_site": {"film's_bonds_changed": {"broken": {"O–H": 1}}, "neighbours_Å": "H 1.52, O 2.00, O 2.22, O 2.44, O 2.54", "cell's_moment_μB": 1.0, "guest's_Hirshfeld_moment_μB": 0.87, "highest_filled_level": {"over_the_film's_valence_edge_eV": 3.35, "share_on_the_guest": 0.72}, "lowest_empty_level": {"over_the_film's_valence_edge_eV": 5.43, "share_on_the_guest": 0.71}, "film's_strain_energy_eV": 5.68, "atoms_within_3.6_Å_of_the_guest_xyz": "H -0.09 -0.26 1.50; O 0.16 -1.93 -0.48; O -0.55 2.10 0.45; O 2.39 0.45 -0.26; O -2.49 0.47 -0.07; H -0.66 2.27 1.40; O 0.21 0.25 -2.75; Si -1.95 1.96 -0.40; Si -0.07 -3.15 0.49; O -1.59 2.03 -1.97; Si 3.16 -1.01 -0.20; Si 2.85 1.68 0.72; Si -1.22 0.92 -3.11; O 2.94 -1.44 1.33; O 2.34 1.50 2.22"}, "highest_top": {"distance_from_the_lowest_site_Å": 4.1, "film's_bonds_changed_since_then": "none", "neighbours_Å": "H 1.59, O 2.41", "guest's_Bader_charge_e": 0.3, "cell's_moment_μB": 1.0, "guest's_Hirshfeld_moment_μB": 1.01, "highest_filled_level": {"over_the_film's_valence_edge_eV": 3.76, "share_on_the_guest": 0.86}, "lowest_empty_level": {"over_the_film's_valence_edge_eV": 5.42, "share_on_the_guest": 0.41}, "film's_strain_energy_eV": 1.81}, "hops": [{"top_eV": 0.95, "neighbours_at_the_top_Å": "H 1.50, O 1.93, O 2.11", "next_site_eV": 0.57, "neighbours_there_Å": "H 1.51, O 1.96, O 2.19, O 2.51", "guest_moves_Å": 3.3, "film's_largest_move_Å": 4.9, "lesser_sites_passed": 5}, {"top_eV": 1.08, "neighbours_at_the_top_Å": "H 1.50, O 1.99", "next_site_eV": 0.65, "neighbours_there_Å": "H 1.52, O 1.97, O 2.30, O 2.50, Si 2.57", "guest_moves_Å": 1.8, "film's_largest_move_Å": 2.0, "lesser_sites_passed": 1}, {"top_eV": 1.86, "neighbours_at_the_top_Å": "H 1.59, O 2.41", "next_site_eV": 0.83, "neighbours_there_Å": "O 2.12, O 2.16, Si 2.28", "guest_moves_Å": 0.4, "film's_largest_move_Å": 2.8}, {"top_eV": 1.3, "neighbours_at_the_top_Å": "O 2.10, Si 2.27", "next_site_eV": 0.83, "neighbours_there_Å": "O 2.11, Si 2.31, O 2.44, O 2.48", "guest_moves_Å": 3.5, "film's_largest_move_Å": 0.9, "lesser_sites_passed": 1}, {"top_eV": 1.7, "neighbours_at_the_top_Å": "O 2.30, O 2.34, Si 2.54", "next_site_eV": 1.24, "neighbours_there_Å": "H 1.89, O 2.23, O 2.33, O 2.53", "guest_moves_Å": 4.8, "film's_largest_move_Å": 1.4, "lesser_sites_passed": 3}, {"top_eV": 1.73, "neighbours_at_the_top_Å": "Si 2.32, O 2.39, O 2.40, O 2.53", "next_site_eV": 1.19, "neighbours_there_Å": "H 2.20, O 2.24, O 2.28, O 2.43, O 2.55", "guest_moves_Å": 4.4, "film's_largest_move_Å": 1.4, "lesser_sites_passed": 1}], "film's_bonds_changed_at_the_end": {"made": {"O–H": 1}}, "lasting_change_in_the_film_eV": -0.08}}, "cell 2": {"search": "443 pulls and 14 bands met 236 sites and 50 converged saddles, in 16,718 force calls, of which the last 4,193 gained little or nothing.", "barrier_eV": {"r²SCAN": 1.58, "r²SCAN+rVV10": 1.55, "PBEsol": 1.46, "HSE06": 1.66, "DD-PBE0": 1.87}, "r²SCAN": {"lowest_site": {"film's_bonds_changed": {"broken": {"Si–O": 1, "O–H": 2}, "made": {"Si–O": 1, "O–H": 1}}, "neighbours_Å": "H 1.53, O 2.03, O 2.18, O 2.33", "guest's_Bader_charge_e": 0.71, "cell's_moment_μB": 1.0, "guest's_Hirshfeld_moment_μB": 0.92, "highest_filled_level": {"over_the_film's_valence_edge_eV": 3.11, "share_on_the_guest": 0.75}, "lowest_empty_level": {"over_the_film's_valence_edge_eV": 4.62, "share_on_the_guest": 0.79}, "film's_strain_energy_eV": 5.77}, "highest_top": {"distance_from_the_lowest_site_Å": 10.4, "film's_bonds_changed_since_then": "none", "neighbours_Å": "H 1.50, O 2.24, O 2.26, O 2.38, O 2.61", "guest's_Bader_charge_e": 0.68, "cell's_moment_μB": 1.0, "guest's_Hirshfeld_moment_μB": 0.93, "highest_filled_level": {"over_the_film's_valence_edge_eV": 1.83, "share_on_the_guest": 0.83}, "lowest_empty_level": {"over_the_film's_valence_edge_eV": 3.68, "share_on_the_guest": 0.82}, "film's_strain_energy_eV": 6.65, "atoms_within_3.6_Å_of_the_guest_xyz": "H -0.25 -1.21 -0.86; O 1.92 -0.97 0.63; O -2.26 0.09 0.06; O 1.90 0.88 -1.13; O 0.93 2.33 0.72; O -1.28 1.79 -1.61; H -2.65 0.36 0.91; Si 2.78 -0.44 -0.68; Si -2.60 0.91 -1.35; Si 1.71 2.47 -0.71; O 0.26 -2.35 2.21; Si 1.73 -2.33 1.55; O 0.84 1.35 3.08; Si 0.48 2.68 2.25"}, "hops": [{"neighbours_at_the_top_Å": "H 1.50, O 2.02, O 2.19, O 2.63", "neighbours_there_Å": "H 1.53, O 2.08, O 2.21, O 2.33, O 2.61", "guest_moves_Å": 3.6, "film's_largest_move_Å": 6.2, "lesser_sites_passed": 8}, {"top_is": "a site with next to no barrier beside it", "neighbours_at_the_top_Å": "H 1.50, O 2.08, O 2.55", "neighbours_there_Å": "H 1.51, O 2.09, O 2.28, O 2.50", "guest_moves_Å": 0.7, "film's_largest_move_Å": 0.9, "lesser_sites_passed": 3}, {"neighbours_at_the_top_Å": "H 1.49, O 2.16, O 2.37, O 2.54", "neighbours_there_Å": "H 1.50, O 2.03, O 2.23, O 2.57, O 2.66", "guest_moves_Å": 2.2, "film's_largest_move_Å": 1.6, "lesser_sites_passed": 1}, {"neighbours_at_the_top_Å": "H 1.51, O 2.01, O 2.53", "neighbours_there_Å": "H 1.51, O 2.03, O 2.24", "guest_moves_Å": 1.3, "film's_largest_move_Å": 1.4}, {"neighbours_at_the_top_Å": "H 1.50, O 2.19, O 2.28", "neighbours_there_Å": "H 1.52, O 2.09, O 2.13, O 2.50", "guest_moves_Å": 4.1, "film's_largest_move_Å": 4.0, "lesser_sites_passed": 6}, {"neighbours_at_the_top_Å": "H 1.50, O 2.24, O 2.26, O 2.38, O 2.61", "neighbours_there_Å": "H 1.51, O 2.24, O 2.27, O 2.33, O 2.52, O 2.53", "guest_moves_Å": 2.3, "film's_largest_move_Å": 1.1, "lesser_sites_passed": 4}], "film's_bonds_changed_at_the_end": "none", "lasting_change_in_the_film_eV": 2.0}}, "cell 3": {"search": "243 pulls and 1 bands met 140 sites and 39 converged saddles, in 7,299 force calls, of which the last 3,973 gained little or nothing.", "barrier_eV": {"r²SCAN": 1.44, "r²SCAN+rVV10": 1.45, "PBEsol": 1.5, "HSE06": 1.42, "DD-PBE0": 1.48}, "r²SCAN": {"lowest_site": {"film's_bonds_changed": {"broken": {"O–H": 1}, "made": {"Si–O": 1}}, "neighbours_Å": "H 1.53, O 2.08, O 2.25, O 2.29", "guest's_Bader_charge_e": 0.71, "cell's_moment_μB": 1.0, "guest's_Hirshfeld_moment_μB": 0.92, "highest_filled_level": {"over_the_film's_valence_edge_eV": 2.18, "share_on_the_guest": 0.81}, "lowest_empty_level": {"over_the_film's_valence_edge_eV": 4.05, "share_on_the_guest": 0.8}, "film's_strain_energy_eV": 6.03}, "highest_top": {"distance_from_the_lowest_site_Å": 9.0, "film's_bonds_changed_since_then": "none", "neighbours_Å": "H 1.50, O 2.17, O 2.32, O 2.44, O 2.54", "guest's_Bader_charge_e": 0.67, "cell's_moment_μB": 1.0, "guest's_Hirshfeld_moment_μB": 0.93, "highest_filled_level": {"over_the_film's_valence_edge_eV": 2.04, "share_on_the_guest": 0.81}, "lowest_empty_level": {"over_the_film's_valence_edge_eV": 4.11, "share_on_the_guest": 0.79}, "film's_strain_energy_eV": 6.34, "atoms_within_3.6_Å_of_the_guest_xyz": "H -1.26 0.47 -0.66; O 0.17 1.85 1.14; O 1.08 -0.79 1.90; O 0.78 0.82 -2.16; O 0.75 -1.72 -1.71; H 0.09 1.65 2.08; H 0.47 -1.42 2.30; Si 0.24 -0.60 -2.76; O 2.40 1.74 -0.28; O -1.37 -0.63 -2.81; Si 1.56 2.69 0.73; Si 2.18 1.63 -1.90; O -2.97 -0.90 1.42"}, "hops": [{"top_eV": 1.4, "neighbours_at_the_top_Å": "H 1.50, O 2.14, O 2.36", "next_site_eV": 0.78, "neighbours_there_Å": "H 1.50, O 2.12, O 2.14, O 2.63", "guest_moves_Å": 6.1, "film's_largest_move_Å": 4.8, "lesser_sites_passed": 5}, {"top_eV": 1.23, "neighbours_at_the_top_Å": "H 1.49, O 2.15, O 2.33, O 2.44", "next_site_eV": 0.78, "neighbours_there_Å": "H 1.48, O 2.21, O 2.21, O 2.45", "guest_moves_Å": 1.4, "film's_largest_move_Å": 2.3}, {"top_eV": 1.3, "neighbours_at_the_top_Å": "H 1.48, O 2.17, O 2.35, O 2.57", "next_site_eV": 0.71, "neighbours_there_Å": "H 1.50, O 2.12, O 2.19, O 2.34, O 2.34", "guest_moves_Å": 2.4, "film's_largest_move_Å": 1.9, "lesser_sites_passed": 3}, {"top_eV": 1.15, "neighbours_at_the_top_Å": "H 1.47, O 2.16, O 2.25, O 2.36, O 2.52", "next_site_eV": 0.38, "neighbours_there_Å": "H 1.51, O 2.15, O 2.17, O 2.40", "guest_moves_Å": 2.2, "film's_largest_move_Å": 3.4}, {"top_eV": 1.35, "neighbours_at_the_top_Å": "H 1.50, O 2.16, O 2.31", "next_site_eV": 0.72, "neighbours_there_Å": "H 1.50, O 2.19, O 2.25, O 2.39, O 2.60", "guest_moves_Å": 4.1, "film's_largest_move_Å": 2.8, "lesser_sites_passed": 3}, {"top_eV": 1.44, "neighbours_at_the_top_Å": "H 1.50, O 2.17, O 2.32, O 2.44, O 2.54", "next_site_eV": 0.98, "neighbours_there_Å": "H 1.51, O 2.08, O 2.10, O 2.55", "guest_moves_Å": 3.0, "film's_largest_move_Å": 5.2, "lesser_sites_passed": 2}], "film's_bonds_changed_at_the_end": "none", "lasting_change_in_the_film_eV": 0.47}}}, "doubts": ["Some of these results are doubtful; see the notes after them."], "notes_on_the_results": {"doubts": ["In the single step over the highest top in cell 1, one of the film's atoms moves 2.8 Å, and the guest only 0.4 Å. That may be what frees the guest, or a lower chain may avoid it.", "In cell 2 the guest leaves the film damaged, so a lower way probably exists, which may be a collective one.", "In cell 3 the guest leaves the film damaged, so a lower way probably exists, which may be a collective one."]}, "run_times": ["further relaxations at one charge, in r²SCAN at the searches' cutoff, in our DFT code, 3 runs (118 atoms): 157 to 187 s each on one H100.", "a stretch of the search for hops, in r²SCAN at the searches' cutoff, in our DFT code, 5 runs (118 atoms): 181 to 4,256 s each on one H100.", "searches for saddles and their ends with a learned potential, and not DFT, 2 runs (118 atoms): 581 to 625 s each on one shared H100.", "saddles from proposed paths, in r²SCAN at the searches' cutoff, in our DFT code (118 atoms): 267 s on one H100.", "bands that could complete a lower chain, in r²SCAN at the searches' cutoff, in our DFT code (118 atoms): 174 s on one H100.", "single points in r²SCAN, with the search for lower states, in our DFT code, 12 runs (117 to 118 atoms): 52 to 696 s each on 8 vCPUs (AMD EPYC, AMD EPYC 9755, Intel Xeon).", "single points in r²SCAN, then r²SCAN+rVV10, then PBEsol, with the search for lower states, in our DFT code, 9 runs (118 atoms): 188 to 420 s each on 8 vCPUs (AMD EPYC, AMD EPYC 9755, Intel Xeon).", "single points in HSE06, then DD-PBE0, with the search for lower states, in our DFT code, 9 runs (118 atoms): 26 to 62 s each on one H100.", "relaxations of the film with the guest taken out, in r²SCAN at the searches' cutoff, in our DFT code, 3 runs (117 atoms): 402 to 811 s each on 4 vCPUs (AMD EPYC 9755, Intel Xeon)."]}